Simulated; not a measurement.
{"property": "migration barrier of a dopant or an impurity", "host": "Pt", "host_structure": "fcc", "guest": "W", "defect": "W on a site of Pt, paired with a vacancy of Pt", "definition": "The highest point of the lowest path that was found on which the guest can travel without end in at least one direction, counted from the defect's lowest form (a form is a relaxed local minimum). As for diffusion in equilibrium, the path needn't pass through that form, though a guest that starts there has to get out of it first. Only paths on which the vacancy stays within 4.0 Å of the guest's site count, so the path has any way that the vacancy needs round the guest as well as their exchange. It leaves out the energy to form the vacancy.", "method": "Plane-wave PAW DFT in our DFT code, on the host's r²SCAN lattice, with the supercell fixed and all atoms free. Forms were relaxed from many starts and joined by climbing-image elastic bands, in r²SCAN at 420 eV, in 108 sites with 2×2×2 k-points. In all it took 7 relaxations and 7 bands in r²SCAN. r²SCAN's barrier is from single points on the deciding structures, at 520 eV with 4×4×4 k-points. It has no spin polarisation. There is no zero-point, thermal, spin–orbit or added dispersion term.", "known_errors": "r²SCAN missed 10 measured activation energies of solutes in Cu and Al by 0.23 eV on average (at worst 0.56 too low). No other host was checked. The search can miss a lower form or path. A second one, with other random starts and twice the effort, moved 3 of 97 barriers by over 0.1 eV. VASP, on the same structures, came within 0.02 eV of 18 r²SCAN barriers of closed-shell defects in hosts with a gap, on average, and 0.11 at worst.", "migration_barrier_eV": {"r2SCAN": 2.87}, "r2SCAN_barrier_is_for_travel": "in all three dimensions", "highest_hop_in_which_the_guest_moves": {"top_over_the_lowest_form_eV": {"r2SCAN": 2.87}, "top_over_its_own_lower_end_in_r2SCAN_as_relaxed_eV": 2.77}, "diffusion_by_thermal_vacancies": {"about": "The activation energy is the formation energy, less the binding (positive if they attract), plus the migration barrier, all in r²SCAN.", "r2SCAN_vacancy_formation_eV": 0.58, "r2SCAN_binding_of_the_lowest_pair_eV": 0.1, "r2SCAN_activation_energy_eV": 3.34}, "directions": {"about": "These are r²SCAN's as relaxed, and those by extent count from form A. Directions and planes are in the conventional cell, and stand for their equivalents, which together may span more dimensions than one path does. All but the lowest had a lighter search, and so are upper bounds.", "r2SCAN_barriers_by_extent_of_travel_eV": {"in all three dimensions": 2.98}}, "path": {"about": "Structures and energies here are r²SCAN's as relaxed, before the final single points, and energies count from form A. A letter stands for all of a form's copies by symmetry, and a hop may be taken either way. Up to five of the lowest forms are listed, with those on the path. Other atoms than those named may lie well off their sites.", "forms": {"A": {"r2SCAN_energy_eV": 0.0, "is": "W on a site of Pt, with a site of Pt empty 3.9 Å from its own. Nearest to the guest are 12 Pt at 2.72 to 2.76 Å."}, "B": {"r2SCAN_energy_eV": 0.21, "is": "W on a site of Pt, with a site of Pt empty 2.8 Å from its own. Nearest to the guest are 11 Pt at 2.68 to 2.74 Å."}}, "hops": [{"hop": 1, "between": ["B", "A"], "largest_moves": "Pt by 2.7 Å", "r2SCAN_energies_along_it_eV": [0.21, 0.84, 1.6, 1.4, 0.91, 0.34, 0.0]}, {"hop": 2, "between": ["B", "B"], "largest_moves": "W by 2.8 Å", "r2SCAN_energies_along_it_eV": [0.21, 0.74, 2.2, 2.98, 2.2, 0.74, 0.21], "is_the_highest": true}], "a_sequence_of_hops_that_repeats": [1, 2, 1], "at_the_highest_saddle": "Nearest to the guest are 6 Pt at 2.46 to 2.61 Å."}, "r2SCAN_as_relaxed_by_sites_in_the_supercell_eV": {"108": 2.98}, "structures": {"about": "The cells are the host's r²SCAN ones. The atoms are those within 4.5 Å of the guest, in Å from it, as r²SCAN relaxed them. The saddle needn't lie beside the lowest form.", "space_group": "Fm-3m (225)", "conventional_cell_ang": [[3.94, 0.0, 0.0], [0.0, 3.94, 0.0], [0.0, 0.0, 3.94]], "supercell_ang": [[0.0, 0.0, 11.82], [11.82, 0.0, 0.0], [0.0, 11.82, 0.0]], "lowest_form": ["W 0.00 0.00 0.00", "Pt -1.95 -1.89 0.00", "Pt -1.95 0.00 1.89", "Pt -1.95 1.89 0.00", "Pt -1.95 0.00 -1.89", "Pt 0.01 -1.93 -1.93", "Pt 0.01 -1.93 1.93", "Pt 0.01 1.93 1.93", "Pt 0.01 1.93 -1.93", "Pt 1.96 -1.93 0.00", "Pt 1.96 1.93 0.00", "Pt 1.96 0.00 1.94", "Pt 1.96 0.00 -1.94", "Pt 0.03 -3.97 0.00", "Pt 0.03 0.00 -3.97", "Pt 0.03 3.97 0.00", "Pt 0.03 0.00 3.97", "Pt 4.01 0.00 0.00"], "highest_saddle": ["W 0.00 0.00 0.00", "Pt -0.77 0.77 2.21", "Pt -0.77 0.77 -2.21", "Pt 1.16 -1.16 1.92", "Pt 1.16 -1.16 -1.92", "Pt -2.54 0.60 0.00", "Pt -0.60 2.54 0.00", "Pt 1.14 -3.11 0.00", "Pt 3.11 -1.14 0.00", "Pt -2.67 -1.23 1.97", "Pt 1.23 2.67 1.97", "Pt -2.67 -1.23 -1.97", "Pt 1.23 2.67 -1.97", "Pt -0.75 -3.14 1.95", "Pt 3.14 0.75 1.95", "Pt -0.75 -3.14 -1.95", "Pt 3.14 0.75 -1.95", "Pt -2.66 -3.14 0.00", "Pt 3.14 2.66 0.00", "Pt -0.75 -1.26 4.00", "Pt 1.26 0.75 4.00", "Pt -0.75 -1.26 -4.00", "Pt 1.26 0.75 -4.00", "Pt -2.69 2.69 1.97", "Pt -2.69 2.69 -1.97"]}, "warnings_in_any_run_including_those_set_aside": {"cutoff_below_recommended": "The cutoff of 420 eV is below the recommended 500 eV."}, "run_times": ["a stretch of the search, which is many r²SCAN relaxations and elastic bands, in our DFT code, 2 runs (107 atoms): 901 to 6,125 s each on 16 vCPUs (AMD EPYC).", "r²SCAN single point, at the higher cutoff and on the finer mesh, in our DFT code, 3 runs (107 atoms): 579 to 620 s each on 16 vCPUs (AMD EPYC).", "r²SCAN relaxation and single point of a cell without the pair, in our DFT code, 3 runs (107 to 108 atoms): 673 to 891 s each on 16 vCPUs (AMD EPYC)."]}